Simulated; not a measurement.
{"formula": "BaGeF6", "space_group": "Fm-3m", "property": "band gap", "method": {"name": "HSE06, without phonons or spin–orbit coupling, but for the values that name the coupling", "program": "dft"}, "structure": {"cell": {"a": 8.776}, "sites": [["Ba", "4a", 0, 0, 0], ["Ge", "4b", 0.5, 0.5, 0.5], ["F", "24e", 0.2948, 0, 0]], "relaxed_in": "r²SCAN", "starting_structure": "a calculated one from the Alexandria database"}, "values": {"band_gap_eV": 8.67, "gap_type": "direct", "valence_top_at": "Γ", "conduction_bottom_at": "Γ", "least_direct_gap_eV": 8.67, "band_gap_with_spin_orbit_eV": 8.66}, "ground_state": {"method": "r²SCAN", "program": "dft", "energy_above_hull_meV_per_atom": 81, "band_gap_eV": 7.33, "magnetic_order": "none"}, "notes_on_the_results": {"notes": ["The gap with spin–orbit coupling is HSE06's, less the 0.01 eV that the coupling takes from the gap in r²SCAN on this structure.", "The remaining notes are on the crystal's structure and ground state.", "The crystal lies 81 meV per atom above another structure of this formula, a measured one (COD 1010206) in space group R-3m."], "on_the_method": {"known_error": "In our tests on 19 halides to which it gave over 6 eV, HSE06 was 2 eV narrower than the measured gap on average."}}, "run_times": {"this_property": ["HSE06 single point with band energies (8 atoms, 3×3×3 k-mesh, bands at 3 k-points): 8 s on 16 vCPUs (AMD EPYC).", "r²SCAN+SOC single point with band energies (8 atoms, 4×4×4 k-mesh, with a search for the band edges over many further k-points): 5 s on 16 vCPUs (AMD EPYC).", "Together these used 3.5 vCPU-minutes.", "Of these, the runs added for a study of the band edges with spin–orbit coupling (methods run: r²SCAN+SOC) used 80 vCPU-seconds.", "A calculation may also rest on runs that weren't added for it."]}}